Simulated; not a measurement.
{"formula": "FeCuAl2", "space_group": "Fm-3m", "property": "optical response and colour of a metal", "method": {"name": "r²SCAN", "program": "dft", "known_error": "In our tests on 21 metals, its reflectance near 633 nm missed the measured one by 4 percentage points in the median, but by 19 to 28 in copper, TiN and AuAl₂, and in an earlier test by 38 in VN."}, "notes": ["The spectrum is that of independent particles, without local fields or spin–orbit coupling. The free electrons' damping isn't calculated, but taken as 0.1 eV. The transitions between bands are smeared by 0.1 eV, and their lifetimes, which would smooth peaks and dips, are left out.", "A reflectance is a flat surface's at normal incidence, and the colour is that of its mirror reflection in daylight. They and ε are means over polarisations. The film is free-standing and has that mean ε, and the sunlight is AM1.5G. The sphere is far smaller than the wavelength, and a value for a range is a mean over photon energy.", "The lowest plasmon is taken as the first energy at which ε₁ rises through zero with an ε₂ under 2, or under 5 if that zero is sharp. The strongest peak of energy loss can lie far higher. Over 8 eV ε₁ often grazes zero, so the plasmon can be many eV wide, and another zero could have counted. Its energy hasn't been tested against measurement.", "The remaining notes are on the crystal's structure and ground state.", "r²SCAN puts the magnetic metals Cr, Fe and Co too low in energy beside many of their compounds, so one that has been made can seem unstable, most of all where that element is among its competing phases.", "r²SCAN can give a metal moments that are too large, or that the real one lacks, and can choose the wrong order."], "caution": "Some of these results are doubtful; see the notes after them.", "values": {"unscreened_plasma_energy_of_free_electrons_eV": 4.85, "polarisation_of_plasmon_and_onset": "in the direction in which the crystal conducts best", "lowest_plasmon_eV": 17.84, "interband_onset_eV": null, "reflectance_percent": {"450 nm": 47, "550 nm": 59, "633 nm": 62, "650 nm": 61}, "permittivity_at_633_nm": {"ε1": -5.1, "ε2": 27}, "interband_ε2": {"0.5 eV": 33, "0.75 eV": 30, "1 eV": 28, "1.25 eV": 28, "1.5 eV": 30, "2 eV": 26, "3 eV": 14, "5 eV": 8.4}, "plasmonic_quality_−ε1/ε2_at_633_nm": 0.18, "colour_CIELAB": {"L*": 81, "a*": 0, "b*": 11, "C*": 11}, "sunlight_absorbed_by_an_opaque_piece_percent": 41, "daylight_through_a_10_nm_film_percent": 23, "width_of_hyperbolic_range_eV": null, "absorption_of_a_small_sphere_in_water_um2_per_um3": {"400 to 700 nm": 16, "700 to 1350 nm": 4.9}, "mean_interband_ε2_from_800_to_2500_nm": 29}, "structure": {"cell": {"a": 5.86}, "sites": [["Fe", "4a", 0, 0, 0], ["Cu", "4b", 0.5, 0.5, 0.5], ["Al", "8c", 0.25, 0.25, 0.25]], "relaxed_in": "r²SCAN", "starting_structure": "a calculated one from the Alexandria database"}, "ground_state": {"method": "r²SCAN", "program": "dft", "energy_above_hull_meV_per_atom": 24, "magnetic_order": "antiferromagnetic"}, "notes_on_the_results": {"notes": ["The free electrons' plasma energy is 4.85 eV (5.5 at 7° from b, 5.5 at 7° from a and 3.3 along c). The plasmon is given for light polarised in the direction in which the crystal conducts best. That polarisation's ε₁ first rises through zero at 1.31 eV, but with an ε₂ of 23 that is too damped to count as a plasmon. The lowest zero that is sharp, or has little loss, is the plasmon at 17.84 eV.", "Up to 8 eV, the mean ε₂ of the transitions between bands has a local peak of 11 at 5.3 eV. For light polarised in the direction in which the crystal conducts best, the ε₂ of the transitions between bands is already over 1 at 0.3 eV, the lowest energy that is looked at, so no onset is given. A clear window, in which it stays under 1 just above the plasmon, is looked for only where the plasmon lies under 5 eV.", "At 633 nm, depending on the polarisation, the reflectance runs from 61 to 64%, a contrast of 2 points by the unrounded values.", "The absorption of a small sphere of it in water has no strong, clear peak between 0.5 and 5 eV, but rises to 51 μm² per μm³ by 5 eV. The sphere's plasmon needs ε₁ near −3.5 and a small ε₂.", "From 0.50 eV to 1.30 eV, ε₁ is negative for one polarisation and positive for another, and that is the widest of several such stretches. But to count as hyperbolic it has to be larger in size than ε₂ in both, and no such range is 0.05 eV wide. Within that stretch it comes nearest at 0.64 eV, where ε is −53 + 43i along a and 29 + 34i along c.", "r²SCAN puts the filled d bands of Cu too high, so any transitions from them begin too low, in a true metal by some tenths of an eV. These are the figures of the magnetic order that is given, and can change much with that order. The plasma energy and colour can be far off if the moments are false. Its magnetic order, with its orbitals, has less symmetry than the structure, and so adds to any difference between polarisations. Domains, or warmth, would average that part out.", "The order of its spins splits polarisations that the structure makes alike, so its contrast between polarisations and any hyperbolic range may owe something to that order, and aren't given as values.", "The remaining notes are on the crystal's structure and ground state.", "The crystal lies 24 meV per atom above another structure of this formula, one from Alexandria in space group P4/mmm.", "In its magnetic order, a distortion strains the crystal by up to 0.4%, which is averaged out in the structure that is given."]}, "run_times": {"this_property": ["r²SCAN single point with independent-particle optics (8 atoms, 864 k-points, 86 bands, k·p interpolation between the k-points, spin-polarised): 1.7 min on 4 vCPUs (AMD EPYC)."]}}